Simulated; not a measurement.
{"material": "amorphous Ge₁₅Se₇₅Te₁₀", "family": "selector and phase-change alloys", "design": {"base": "Se", "second": "Ge", "second_percent": 15, "third": "Te", "third_percent": 10, "fourth": null, "fourth_percent": 0}, "nominal_atomic_percent": {"Ge": 15.0, "Se": 75.0, "Te": 10.0}, "method": "A learned potential (a NEP) cooled 6 melts of about 100 atoms (starting temperature 1200 K) at 0.7 K/ps, under 0.3 GPa, and another, PET-MAD, annealed them. r²SCAN+rVV10 then relaxed each glass's atoms and volume at 0 K. The melts were cooled under a load, which was chosen to bring six trial glasses near their measured densities. So fast a quench leaves more disorder than a real glass has, and the composition may really crystallise or unmix. VASP then calculated the cells in r²SCAN+rVV10 at one k-point, without spin. A cell counts as relaxed if no force is over 0.15 eV/Å. A learned potential proposes how the ions follow a strain or a field, and directions in which it slides are pinned. That can leave one cell's modulus a fifth too high. The moduli are Voigt's averages, an upper bound. Neighbours are counted within 0.4 Å of the sum of their covalent radii but not across four-membered rings, and their means are over the atoms. The mean bond length averages each kind of bond's median. The formation energy is from the elements' crystals and molecules, whose runs had their own cutoff and k-meshes, with no correction. The electrons' responses are plain r²SCAN's. The spectrum is of independent electrons on a finer mesh, with the empty bands raised by HSE06's shift. Tauc's line is fitted where α is 100,000 to 400,000 per cm. The index is at 1550 nm, from that spectrum alone. The index leaves out the defects' absorption, below the Tauc gap or under 0.25 eV in r²SCAN. A nearly gapless cell's index can be a fifth from the others'.", "check_against_measurements": {"summary": "Against measurements on chalcogenide films and glasses, this method's mean error, and its root-mean-square error in a change, were: density 3% low and 4% (32 cases, and 1 with no value); Young's modulus 14% low and 20% (32 cases); index 7% high and 11% (18 cases); dielectric constant κ 4% high and 24% (8 cases, and 2 with no value); Tauc gap 22% low and 29% (27 cases). Over amorphous materials of all sorts, they were 1% high and 2% for 50 bond lengths, and 1% high and 13% for 53 coordination numbers. Between like materials the Tauc gap did no better than predicting no change. There were too few cases to judge dielectric constant κ. No formation energy or thermal conductivity was compared.", "properties": {"density": {"bar": "met", "least_change_taken_as_resolved": "10%"}, "Young's modulus": {"bar": "missed, with an error in a change of 20%, against a bar of 13% and 44% for predicting no change", "least_change_taken_as_resolved": "22%"}, "refractive index": {"bar": "missed, with an error in a change of 11%, against a bar of 3.5% and 22% for predicting no change", "least_change_taken_as_resolved": "13%"}, "mean bond length": {"bar": "missed, with an error in a change of 2.7% among films, against a bar of 2% and 22% for predicting no change", "least_change_taken_as_resolved": "4%"}, "mean coordination number": {"bar": "missed, with an error in a change of 13% (15% among films), against a bar of 10% and 69% for predicting no change", "least_change_taken_as_resolved": "17%"}}, "failed": {"Tauc gap, between like materials": "an error in a change of 29%, against a bar of 9% and 24% for predicting no change"}}, "remarks": ["Tauc's line is fitted to the cells' mean r²SCAN spectrum of independent electrons, raised by that much, where α is 100,000 to 400,000 cm⁻¹."], "density_g_per_cm3": {"mean": 4.399, "standard_error": 0.018, "cells": 6}, "youngs_modulus_gpa": {"mean": 13.527, "standard_error": 0.594, "cells": 6}, "refractive_index": {"mean": 2.725, "standard_error": 0.049, "cells": 4}, "static_dielectric_constant": {"mean": 9.96, "standard_error": 1.148, "cells": 3}, "tauc_gap_ev": {"mean": 1.364, "standard_error": 0.084, "cells": 4}, "mean_coordination": {"mean": 2.317, "standard_error": 0.008, "cells": 6}, "mean_bond_length_angstrom": {"mean": 2.411, "standard_error": 0.002, "cells": 6}, "formation_energy_ev_per_atom": {"mean": -0.044, "standard_error": 0.003, "cells": 6}, "reuss_lower_bound_on_youngs_modulus_gpa": 11.866, "neighbours": {"Ge": {"Se": {"number": 3.989, "median_distance_angstrom": 2.388}}, "Se": {"Ge": {"number": 0.798, "median_distance_angstrom": 2.388}, "Se": {"number": 0.947, "median_distance_angstrom": 2.36}, "Te": {"number": 0.26, "median_distance_angstrom": 2.559}}, "Te": {"Se": {"number": 1.95, "median_distance_angstrom": 2.559}, "Te": {"number": 0.167, "median_distance_angstrom": 2.743}}}, "spectrum": {"note": "Near and below the gap it includes the defect states that so fast a quench leaves.", "photon_energy_ev": [0.4, 0.9, 1.4, 1.9, 2.4, 2.9, 3.4, 3.9, 4.4], "epsilon_2": [0.0, 0.117, 0.591, 1.579, 4.563, 6.44, 7.869, 7.603, 6.556]}, "notes_on_the_results": {"remarks": ["Cell 3 gave no response to a field. Its ε∞ was very uneven or far too large, as a level in the gap can make it, and is left out.", "HSE06's highest filled and lowest empty levels at Γ, which may be a defect's, lie 1.23, 1.86, 0.61, 1.65 eV apart in the cells. It puts the six levels on each side of the gap 0.55 eV further apart, on average, than r²SCAN does.", "The cells' own indices are 2.761, 2.618, 2.841, 2.675, and those cells' mean density is 4.413 g/cm³."]}, "run_times": ["melt and quench on a learned NEP in LAMMPS, and an anneal on PET-MAD-S 1.6, 6 runs (100 atoms): 1,051 to 1,116 s each on 4 vCPUs (AMD EPYC).", "r²SCAN+rVV10 relaxation in VASP, 6 runs (100 atoms): 512 to 1,817 s each on 16 vCPUs (AMD EPYC).", "r²SCAN response to a field in VASP, 4 runs (100 atoms): 1,012 to 2,303 s each on 16 vCPUs (AMD EPYC, Intel Xeon).", "r²SCAN+rVV10 force constants in VASP, 4 runs (100 atoms): 459 to 954 s each on 16 vCPUs (AMD EPYC).", "r²SCAN+rVV10 elastic constants in VASP, 6 runs (100 atoms): 657 to 1,423 s each on 16 vCPUs (AMD EPYC, Intel Xeon).", "HSE06 levels in VASP, 4 runs (100 atoms): 156 to 353 s each on 16 vCPUs (AMD EPYC, Intel Xeon).", "r²SCAN optical spectrum in VASP, 4 runs (100 atoms): 467 to 977 s each on 16 vCPUs (AMD EPYC)."]}